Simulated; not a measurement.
{"formula": "V4O9", "space_group": "Pnma", "property": "surface energy and work function", "of": {"face": "(1 0 1)", "termination": "half a plane of O, with VO2 at 0.33 Å beneath it as cut"}, "method": {"name": "r²SCAN on a slab", "program": "dft"}, "notes": ["The cut leaves half of one plane on each side, and a face that ends in a whole plane can have very different values.", "The cut breaks 8.3 V–O (1.63 to 1.96 Å) bonds per nm², for the two new faces together.", "The slab is bare and stoichiometric. A learned potential (PET-OMat) chose its cut and starting positions, from which r²SCAN relaxed it.", "The remaining notes are on the crystal's structure and ground state.", "Without a U, r²SCAN can turn an insulating oxide or halide with moments into a metal.", "r²SCAN can give a metal moments that are too large, or that the real one lacks, and can choose the wrong order."], "caution": "Some of these results are doubtful; see the notes after them.", "structure": {"cell": {"a": 17.657, "b": 3.623, "c": 9.386}, "sites": [["V", "4c", 0.0069, 0.25, 0.2285], ["V", "4c", 0.185, 0.25, 0.045], ["V", "4c", 0.334, 0.25, 0.2947], ["V", "4c", 0.4196, 0.25, 0.9592], ["O", "4c", 0.051, 0.25, 0.4509], ["O", "4c", 0.108, 0.25, 0.1417], ["O", "4c", 0.1568, 0.25, 0.8434], ["O", "4c", 0.2603, 0.25, 0.1846], ["O", "4c", 0.2986, 0.25, 0.4889], ["O", "4c", 0.3331, 0.25, 0.9162], ["O", "4c", 0.4116, 0.25, 0.1585], ["O", "4c", 0.4546, 0.25, 0.4104], ["O", "4c", 0.4757, 0.25, 0.775]], "relaxed_in": "r²SCAN", "starting_structure": "a measured one from the Crystallography Open Database", "slab": {"atoms": 104, "thickness_A": 16.6, "surface_cell": {"a": 3.62, "b": 20.0, "gamma": 90.0}}}, "values": {"surface_energy_J_per_m2": null, "work_function_eV": null}, "ground_state": {"method": "r²SCAN", "program": "dft", "energy_above_hull_meV_per_atom": 7, "magnetic_order": "ferromagnetic"}, "notes_on_the_results": {"notes": ["The slab, or the cell that it's set against, may not have kept the crystal's state of spins and orbitals. So its figures are unreliable, and none is given as a value.", "In r²SCAN+U (U = 1 eV on V) the crystal is a metal. Here it's relaxed and cut without the U, which our slabs keep only for closed shells, or for magnets with a clear gap. The slab's d or f electrons may still have settled in other orbitals than the crystal's, which isn't checked directly."], "on_the_method": {"known_error": "None applies, since it gives no value."}}, "run_times": {"this_property": ["The learned potential PET-OMat, first guess at the structure, which DFT may not use (52 atoms): 19 s on 4 vCPUs (Intel Xeon).", "The learned potential PET-OMat, screening and relaxations of candidate slabs, 6 runs: from 10 s (at most 96 atoms) to 16 min (at most 171 atoms, 9 faces) on 16 vCPUs (AMD EPYC), summing to 28 min.", "r²SCAN relaxation in a fixed cell, 3 runs (spin-polarised, cell with vacuum): from 3.2 min (52 atoms, 40 k-points, 10 steps) to 33 min (104 atoms, 30 k-points, 20 steps) on 16 vCPUs (AMD EPYC), summing to 49 min.", "r²SCAN single point, 5 runs (spin-polarised): from 1.9 min (52 atoms, 90 k-points, cell with vacuum) to 3.9 min (104 atoms, 45 k-points, cell with vacuum) on 16 vCPUs (AMD EPYC), summing to 14 min.", "r²SCAN single point (104 atoms, 60 k-points, spin-polarised, cell with vacuum): 13 min on 32 vCPUs (Intel Xeon).", "Together these used 31 vCPU-hours.", "These runs were for 3 cuts of its faces together."]}}